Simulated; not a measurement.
{"formula": "Co3ZnAl4", "space_group": "P4/mmm", "property": "magnetic ground state among collinear orders", "method": {"name": "r²SCAN", "program": "dft", "known_error": "On metals of V to Ni other than oxides and halides in our tests, it told rightly whether a magnet has a net moment or is an antiferromagnet in 82 of 96, made strong magnets' net moments 14% too large on average, and gave moments to 13 of 22 that have no magnetic order. Its competing phases and elements may have used any of our builds. Put on one zero, their energies agreed within 0.13 meV per atom in nine of ten, but about one magnetic run in fifty ended in another state."}, "notes": ["The moments are spins alone, and a site's is that within a sphere whose radius is about 0.4 of its atom's shortest bond.", "A label such as Co1 counts that element's sites, in the structure's order.", "r²SCAN puts the magnetic metals Cr, Fe and Co too low in energy beside many of their compounds, so one that has been made can seem unstable, most of all where that element is among its competing phases.", "Plain r²SCAN's moments in the antiferromagnetic metals that we tested were about right where the measured ones are large, but 1 to 2 μB too high where those are about 2 μB or less. Plain r²SCAN also gives moments, small or large, to many metals that have no magnetic order."], "caution": "Some of these results are doubtful; see the notes after them.", "values": {"magnetic_order": "antiferromagnetic", "kind_of_order_is_decided_in_this_method": true, "net_moment_μB_per_formula_unit": 0.0, "site_moments_μB": {"Co1": [0.59, -0.59], "Co2": [0.85, -0.85]}, "list_of_orders": [{"order": "the ground state's order (spins opposed in all of the Co1–Co2 pairs at 2.82 Å, none of the Co1–Co1 pairs at 2.90 Å and all of the Co2–Co2 pairs at 5.99 Å)", "energy_meV_per_magnetic_atom": -7.4}, {"order": "spins opposed in all of the Co1–Co2 pairs at 2.82 Å, none of the Co1–Co1 pairs at 2.90 Å and none of the Co2–Co2 pairs at 5.99 Å", "energy_meV_per_magnetic_atom": 0}, {"order": "spins opposed in none of the Co1–Co2 pairs at 2.82 Å, none of the Co1–Co1 pairs at 2.90 Å and all of the Co2–Co2 pairs at 5.99 Å", "energy_meV_per_magnetic_atom": 0.0}]}, "structure": {"cell": {"a": 2.894, "c": 11.676}, "sites": [["Co", "1a", 0, 0, 0], ["Co", "2g", 0, 0, 0.2422], ["Zn", "1b", 0, 0, 0.5], ["Al", "2h", 0.5, 0.5, 0.1183], ["Al", "2h", 0.5, 0.5, 0.352]], "relaxed_in": "r²SCAN", "starting_structure": "a calculated one from the Alexandria database"}, "ground_state": {"method": "r²SCAN", "program": "dft", "energy_above_hull_meV_per_atom": 44}, "notes_on_the_results": {"notes": ["By their coarse meshes of k-points, the list's energies can be several meV off.", "Spins are opposed in all of the Co1–Co2 pairs at 2.83 Å and in none of the Co1–Co1 pairs at 2.89 Å. The spins form alternating (001) layers, 2.8 to 6.0 Å apart.", "This is the lowest state found from 19 collinear starts. The list's distances and energies, per Co, are from rougher runs with fewer k-points, on the structure relaxed from parallel spins. With the two compared states relaxed and with the full k-points, this state lies 7.8 meV per Co below the state that parallel spins led to. Some spins of a parallel start turned over by themselves, so there is no relaxed parallel state to compare with. The list leaves out further states, from +0.6 up."]}}